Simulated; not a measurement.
{"formula": "La2Ni3P", "space_group": "Fmmm", "property": "plasma frequency and Fermi velocity", "method": {"name": "r²SCAN", "program": "The DFT code and BoltzTraP2 26.3.1", "known_error": "In our tests on 28 metals, its plasma frequencies missed the measured ones by 13% in the median and were mostly too high, most of all in the magnets Fe and FeSn, at 1.7 and 2.6 times the measured."}, "notes": ["BoltzTraP2 interpolated the bands from 450 irreducible k-points. The sums over the Fermi surface are at 300 K, without spin–orbit coupling. The plasma frequency is Drude's, unscreened. All electrons are taken to have one mean free path λ, which isn't calculated. Correlations that make electrons heavier are left out."], "structure": {"cell": {"a": 8.164, "b": 8.067, "c": 13.979}, "sites": [["La", "8f", 0.25, 0.25, 0.25], ["La", "8g", 0.2421, 0, 0], ["Ni", "8i", 0, 0, 0.1719], ["Ni", "16m", 0, 0.2425, 0.4145], ["P", "8i", 0, 0, 0.3335]], "relaxed_in": "r²SCAN", "starting_structure": "a calculated one from the Alexandria database"}, "values": {"plasma_frequency_eV": 2.37, "rms_fermi_velocity_1e5_m_per_s": 2.69, "resistivity_times_mean_free_path_1e-16_ohm_m2": 26.6, "lowest_plasma_frequency_eV": 2.14, "highest_plasma_frequency_eV": 2.49, "resistivity_times_mean_free_path_along_best_axis_1e-16_ohm_m2": 21.4, "resistivity_times_mean_free_path_along_worst_axis_1e-16_ohm_m2": 31.0}, "ground_state": {"method": "r²SCAN", "program": "dft", "energy_above_hull_meV_per_atom": 76, "magnetic_order": "none"}, "notes_on_the_results": {"notes": ["The plasma frequency is 2.49 eV along b, 2.46 along a and 2.14 along c, with a root mean square of 2.37. On their own k-mesh, these sums have 0.57 states per eV and atom at the Fermi level.", "The resistivity times λ is 21.4 × 10⁻¹⁶ Ω m² along b, 29.5 along a and 31.0 along c, with a harmonic mean of 26.6."]}, "run_times": {"this_property": ["r²SCAN single point with band energies, 5 runs (12 atoms, 180 k-points): from 13 s (bands at 71 k-points) to 35 s (bands at 450 k-points) on 16 vCPUs, summing to 2.0 min.", "BoltzTraP2, band interpolation and Boltzmann transport, 3 runs (12 atoms): from 2 s (6 bands, 71 irreducible k-points) to 3 s (8 bands, 450 irreducible k-points) on 4 vCPUs (Intel Xeon), summing to 8 s.", "Together these used 33 vCPU-minutes."]}}